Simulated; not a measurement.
{"formula": "Ag2FeSn3Se8", "space_group": "R-3m", "property": "electric field gradients and quadrupole couplings", "method": {"name": "r²SCAN", "program": "dft", "known_error": "In our tests on 74 crystals, none a known magnet or with a U, 83 quadrupole couplings lay typically 10% from the measured ones, but small ones can be far off, and in four salts with nearly degenerate d orbitals Fe's Mössbauer splittings were mostly 1.6 to 3 times too large."}, "notes": ["The gradients are for atoms at rest. Vzz is the tensor's principal value of largest size. A site's number counts its element's sites in the structure's order.", "Spin–orbit coupling is left out, which can move the gradients at and beside Sn. In our tests it moved some heavy elements' by next to nothing, and Bi's in Bi₂Se₃ by over half.", "The remaining notes are on the crystal's structure and ground state.", "Without a U, r²SCAN can turn an insulating sulfide or selenide with moments into a metal, as r²SCAN did GaV₄S₈ in our tests, though most such metals had no gap in HSE06 either.", "r²SCAN can give a metal moments that are too large, or that the real one lacks, and can choose the wrong order."], "caution": "Some of these results are doubtful; see the notes after them.", "structure": {"cell": {"a": 7.974, "c": 19.186}, "sites": [["Ag", "6c", 0, 0, 0.3896], ["Fe", "3a", 0, 0, 0], ["Sn", "9d", 0.5, 0, 0.5], ["Se", "6c", 0, 0, 0.2475], ["Se", "18h", 0.1503, 0.8497, 0.0832]], "relaxed_in": "r²SCAN", "starting_structure": "a calculated one, made by putting other elements into a structure from the Materials Project or the Crystallography Open Database and relaxing it with the learned potential PET-OMat"}, "values": {"sites": {"Ag": {"Vzz_1e21_V_per_m2": 4.52, "asymmetry": 0.04, "Vzz_axis": "along c (towards a neighbouring Se)"}, "Fe": {"Vzz_1e21_V_per_m2": null}, "Sn": {"Vzz_1e21_V_per_m2": 4.43, "asymmetry": 0.44}, "Se1": {"Vzz_1e21_V_per_m2": null}, "Se2": {"Vzz_1e21_V_per_m2": -13.8, "asymmetry": 0.76}}}, "ground_state": {"method": "r²SCAN", "program": "dft", "energy_above_hull_meV_per_atom": 12, "magnetic_order": "antiferromagnetic"}, "notes_on_the_results": {"notes": ["In 10²¹ V/m², Vzz comes out as +12.3 (asymmetry 0.14) at Fe and −6.04 (asymmetry 0.81) at Se1. That isn't given as a value, since it changes much with the k-points.", "At Sn and Se2, a coarser mesh of k-points may change the gradient by up to a quarter, or by 0.04 × 10²¹ V/m² where it is small.", "The gradients are those of the magnetic state, whose order, uneven filling of the orbitals or slight distortion can give a site a gradient or an asymmetry that the structure's symmetry forbids. Where it makes a site's atoms differ, the largest is given. Vzz runs from +2.84 to +4.43 at Sn and from −13.8 to −13.3 at Se2.", "Where the asymmetry is near 1, Vzz's sign and axis say little.", "The remaining notes are on the crystal's structure and ground state.", "In its magnetic order, a distortion shifts atoms by up to 0.02 Å, which is averaged out in the structure that is given.", "Spin–orbit coupling takes the ground state's density of states at the Fermi level from 0.08 to 0.28 per eV per atom."]}, "run_times": {"this_property": ["r²SCAN single point with electric field gradients, 2 runs (28 atoms, spin-polarised): 1.9 min (81 k-points) and 2.5 min (160 k-points) on 16 vCPUs (AMD EPYC).", "r²SCAN single point (28 atoms, 147 k-points, spin-polarised): 3.2 min on 16 vCPUs (AMD EPYC).", "Together these used 2.0 vCPU-hours."]}}